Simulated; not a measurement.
{"formula": "CsCd2", "space_group": "Imma", "property": "optical response and colour of a metal", "method": {"name": "r²SCAN", "program": "dft", "known_error": "In our tests on 21 metals, its reflectance near 633 nm missed the measured one by 4 percentage points in the median, but by 19 to 28 in copper, TiN and AuAl₂, and in an earlier test by 38 in VN."}, "notes": ["The spectrum is that of independent particles, without local fields or spin–orbit coupling. The free electrons' damping isn't calculated, but taken as 0.1 eV. The transitions between bands are smeared by 0.1 eV, and their lifetimes, which would smooth peaks and dips, are left out.", "A reflectance is a flat surface's at normal incidence, and the colour is that of its mirror reflection in daylight. They and ε are means over polarisations. The film is free-standing and has that mean ε, and the sunlight is AM1.5G. The sphere is far smaller than the wavelength, and a value for a range is a mean over photon energy. The dip is the lowest clear local minimum from 390 to 750 nm, and its place is only rough.", "The lowest plasmon is taken as the first energy at which ε₁ rises through zero with an ε₂ under 2, or under 5 if that zero is sharp. The strongest peak of energy loss can lie far higher."], "structure": {"cell": {"a": 5.507, "b": 9.167, "c": 8.825}, "sites": [["Cs", "4e", 0, 0.25, 0.0733], ["Cd", "8h", 0, 0.084, 0.6675]], "relaxed_in": "r²SCAN", "starting_structure": "a calculated one, made by putting other elements into a structure from the Materials Project or the Crystallography Open Database and relaxing it with the learned potential PET-OMat"}, "values": {"unscreened_plasma_energy_of_free_electrons_eV": 2.87, "least_unscreened_plasma_energy_over_polarisations_eV": 2.54, "polarisation_of_plasmon_and_onset": "along a", "lowest_plasmon_eV": 6.31, "interband_onset_eV": null, "reflectance_percent": {"450 nm": 56, "550 nm": 49, "633 nm": 44, "650 nm": 43}, "permittivity_at_633_nm": {"ε1": 0.96, "ε2": 13}, "dip_in_reflectance": {"wavelength_nm": 740, "reflectance_percent": 40}, "interband_ε2": {"0.5 eV": 35, "0.75 eV": 19, "1 eV": 16, "1.25 eV": 12, "1.5 eV": 10, "2 eV": 13, "3 eV": 8.2, "5 eV": 1.7}, "colour_CIELAB": {"L*": 75, "a*": 0, "b*": -7, "C*": 7}, "sunlight_absorbed_by_an_opaque_piece_percent": 48, "daylight_through_a_10_nm_film_percent": 35, "width_of_hyperbolic_range_eV": 0.0, "absorption_of_a_small_sphere_in_water_um2_per_um3": {"400 to 700 nm": 22, "700 to 1350 nm": 11}, "mean_interband_ε2_from_800_to_2500_nm": 17}, "ground_state": {"method": "r²SCAN", "program": "dft", "energy_above_hull_meV_per_atom": 59, "magnetic_order": "none"}, "notes_on_the_results": {"notes": ["The free electrons' plasma energy is 2.87 eV (3.4 along a, 2.5 along b and 2.6 along c). The plasmon is given for light polarised along a, where the crystal conducts best. That polarisation's ε₁ first rises through zero at 1.48 eV, but with an ε₂ of 15 that is too damped to count as a plasmon. The lowest zero that is sharp, or has little loss, is the plasmon at 6.31 eV. By axis, the lowest plasmons are: 6.31 eV (a zero at 1.48 eV is too damped) along a, 6.65 eV (a zero at 1.60 eV is too damped) along b and 6.11 eV (a zero at 1.36 eV is too damped) along c.", "Up to 8 eV, the mean ε₂ of the transitions between bands has a local peak of 13 at 2.0 eV. For light polarised along a, the ε₂ of the transitions between bands is already over 1 at 0.3 eV, the lowest energy that is looked at, so no onset is given. A clear window, in which it stays under 1 just above the plasmon, is looked for only where the plasmon lies under 5 eV.", "At 633 nm, by axis, ε is −5.1 + 19i along a, 3.1 + 9.3i along b and 4.9 + 11i along c. Depending on the polarisation, it reflects 59% along a, 36% along b and 38% along c, a contrast of 23 points.", "Between 0.5 and 5 eV, a small sphere of it in water absorbs with its most prominent peak at 4.46 eV, where its cross-section for each volume is 158 μm² per μm³ and ε is −3.2 + 2.1i for the polarisation that absorbs most. The sphere's plasmon needs ε₁ near −3.5 and a small ε₂.", "From 1.75 eV to 2.67 eV, ε₁ is negative for one polarisation and positive for another, and that is the widest of several such stretches. But to count as hyperbolic it has to be larger in size than ε₂ in both, and no such range is 0.05 eV wide. Within that stretch it comes nearest at 2.04 eV, where ε is −8.0 + 17i along a, 3.0 + 9.5i along b and 5.3 + 12i along c."]}, "run_times": {"this_property": ["r²SCAN single point with independent-particle optics (6 atoms, 288 k-points, 144-point k-mesh for the optics, 109 bands, k·p interpolation between the k-points): 2.1 min on 4 vCPUs (Intel Xeon)."]}}